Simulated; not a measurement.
{"formula": "Sr3Ga2N4", "space_group": "Pnna", "property": "Bader charges", "method": {"name": "r²SCAN, with Bader's analysis of the density", "program": "our DFT code", "known_error": "In our tests on over 100 crystals, our DFT code's and VASP's mean charges of an element differed by 0.01 e in the median, and by about 0.3 e at most, in perchlorates, where our DFT code's match a calculation with all the electrons."}, "notes": ["A Bader charge is not an oxidation state: in a salt it's usually smaller, and in an alloy it also counts how the atoms share the space.", "Our own script averages the atoms' charges, and gives any maximum of the density on a bond between two like atoms of a non-metal or metalloid to those atoms.", "The remaining notes are on the crystal's structure and ground state.", "The gap in r²SCAN is typically 20 to 30% too narrow, by our tests."], "caution": "The crystal's structure or ground state is in some doubt; see the notes after the results.", "structure": {"cell": {"a": 5.943, "b": 10.257, "c": 9.535}, "sites": [["Sr", "4c", 0.25, 0, 0.0959], ["Sr", "8e", 0.1093, 0.1545, 0.4126], ["Ga", "4c", 0.25, 0, 0.7704], ["Ga", "4d", 0.6612, 0.25, 0.25], ["N", "8e", 0.0079, 0.0955, 0.6684], ["N", "8e", 0.1254, 0.6469, 0.6245]], "relaxed_in": "r²SCAN", "starting_structure": "a measured one from the Crystallography Open Database"}, "values": {"mean_charges_e": {"Sr": 1.46, "Ga": 1.43, "N": -1.81}, "mean_basin_volumes_Å3": {"Sr": 17.9, "Ga": 10.4, "N": 17.7}}, "ground_state": {"method": "r²SCAN", "program": "our DFT code", "energy_above_hull_meV_per_atom": 0, "magnetic_order": "none"}, "notes_on_the_results": {"notes": ["The remaining notes are on the crystal's structure and ground state.", "Learned potentials relaxed some other structures of this formula and put them higher, and DFT didn't calculate them, so one may still be lower."]}, "run_times": {"this_property": ["Our DFT code, r²SCAN single point with Bader charges (36 atoms, 72 k-points): 20 s on 16 vCPUs (AMD EPYC)."]}}